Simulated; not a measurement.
{"formula": "Zr2ZnAs", "space_group": "Amm2", "property": "optical response and colour of a metal", "method": {"name": "r²SCAN", "program": "dft", "known_error": "In our tests on 21 metals, its reflectance near 633 nm missed the measured one by 4 percentage points in the median, but by 19 to 28 in copper, TiN and AuAl₂, and in an earlier test by 38 in VN."}, "notes": ["The spectrum is that of independent particles, without local fields or spin–orbit coupling. The free electrons' damping isn't calculated, but taken as 0.1 eV. The transitions between bands are smeared by 0.1 eV, and their lifetimes, which would smooth peaks and dips, are left out.", "A reflectance is a flat surface's at normal incidence, and the colour is that of its mirror reflection in daylight. They and ε are means over polarisations. The film is free-standing and has that mean ε, and the sunlight is AM1.5G. The sphere is far smaller than the wavelength, and a value for a range is a mean over photon energy. The dip is the lowest clear local minimum from 390 to 750 nm, and its place is only rough.", "The lowest plasmon is taken as the first energy at which ε₁ rises through zero with an ε₂ under 2, or under 5 if that zero is sharp. The strongest peak of energy loss can lie far higher. Over 8 eV ε₁ often grazes zero, so the plasmon can be many eV wide, and another zero could have counted. Its energy hasn't been tested against measurement."], "values": {"unscreened_plasma_energy_of_free_electrons_eV": 3.67, "least_unscreened_plasma_energy_over_polarisations_eV": 3.12, "polarisation_of_plasmon_and_onset": "along a", "lowest_plasmon_eV": 17.43, "interband_onset_eV": null, "reflectance_percent": {"450 nm": 43, "550 nm": 41, "633 nm": 48, "650 nm": 49}, "permittivity_at_633_nm": {"ε1": 2.5, "ε2": 16}, "dip_in_reflectance": {"wavelength_nm": 520, "reflectance_percent": 39}, "interband_ε2": {"0.5 eV": 42, "0.75 eV": 23, "1 eV": 18, "1.25 eV": 18, "1.5 eV": 21, "2 eV": 15, "3 eV": 13, "5 eV": 8.8}, "colour_CIELAB": {"L*": 71, "a*": 6, "b*": 0, "C*": 6}, "sunlight_absorbed_by_an_opaque_piece_percent": 51, "daylight_through_a_10_nm_film_percent": 33, "width_of_hyperbolic_range_eV": 0.0, "absorption_of_a_small_sphere_in_water_um2_per_um3": {"400 to 700 nm": 14, "700 to 1350 nm": 6.0}, "mean_interband_ε2_from_800_to_2500_nm": 22}, "structure": {"cell": {"a": 3.84, "b": 3.796, "c": 10.207}, "sites": [["Zr", "2a", 0, 0, 0], ["Zr", "2b", 0.5, 0, 0.2942], ["Zn", "2a", 0, 0, 0.7333], ["As", "2b", 0.5, 0, 0.57]], "relaxed_in": "r²SCAN", "starting_structure": "a calculated one from the Alexandria database"}, "ground_state": {"method": "r²SCAN", "program": "dft", "energy_above_hull_meV_per_atom": 56, "magnetic_order": "none"}, "notes_on_the_results": {"notes": ["The free electrons' plasma energy is 3.67 eV (4.4 along a, 3.1 along b and 3.3 along c). The plasmon is given for light polarised along a, where the crystal conducts best. That polarisation's ε₁ first rises through zero at 1.09 eV, but with an ε₂ of 14 that is too damped to count as a plasmon. The lowest zero that is sharp, or has little loss, is the plasmon at 17.43 eV.", "Up to 8 eV, the mean ε₂ of the transitions between bands has a local peak of 12 at 6.4 eV. For light polarised along a, the ε₂ of the transitions between bands is already over 1 at 0.3 eV, the lowest energy that is looked at, so no onset is given. A clear window, in which it stays under 1 just above the plasmon, is looked for only where the plasmon lies under 5 eV.", "At 633 nm, depending on the polarisation, it reflects 47% along a, 48% along b and 49% along c, a contrast of 3 points by the unrounded values.", "The absorption of a small sphere of it in water has no strong, clear peak between 0.5 and 5 eV, but rises to 46 μm² per μm³ by 5 eV. The sphere's plasmon needs ε₁ near −3.5 and a small ε₂.", "From 4.10 eV to 4.93 eV, ε₁ is negative for one polarisation and positive for another, and that is the widest of several such stretches. But to count as hyperbolic it has to be larger in size than ε₂ in both, and no such range is 0.05 eV wide. Within that stretch it comes nearest at 4.44 eV, where ε is 1.3 + 13i along a, −1.6 + 11i along b and 2.6 + 11i along c.", "The remaining notes are on the crystal's structure and ground state.", "Another structure of this formula, one from Alexandria in space group P2_1/m, lies 16 meV per atom below the crystal."]}, "run_times": {"this_property": ["r²SCAN single point with independent-particle optics (4 atoms, 864 k-points, 432-point k-mesh for the optics, 59 bands, k·p interpolation between the k-points): 44 s on 4 vCPUs (AMD EPYC)."]}}